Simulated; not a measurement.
{"material": "amorphous Al₇₀Mg₂₀Ti₁₀ oxide", "family": "silicate glasses and oxynitrides", "design": {"base": "Al", "second": "Ti", "second_percent": 10, "third": "Mg", "third_percent": 20, "fourth": null, "fourth_percent": 0, "nitrogen": 0}, "nominal_atomic_percent": {"Al": 28.57, "Mg": 8.16, "O": 59.18, "Ti": 4.08}, "method": "One cell of this glass, which learned potentials quenched from the melt and DFT then relaxed. One cell's values scatter about the glass's. Springs kept the hot anions from pairing. So fast a quench leaves more disorder than a real glass has, and the composition may really crystallise or unmix. VASP then calculated the cells in r²SCAN+rVV10 at one k-point, without spin. A cell counts as relaxed if no force is over 0.15 eV/Å. A learned potential proposes how the ions follow a strain or a field, and directions in which it slides are pinned. That can leave one cell's modulus a fifth too high. The moduli are Voigt's averages, an upper bound. Neighbours are counted within 1.32 times the cation's usual distance to its three nearest anions, and their means are over the cations. The mean bond length averages each kind of bond's median. The formation energy is from the elements' crystals and molecules, whose runs had their own cutoff and k-meshes, with no correction. The electrons' responses are plain r²SCAN's. The spectrum is of independent electrons on a finer mesh, with the empty bands raised by HSE06's shift. Tauc's line is fitted where α is 30,000 to 200,000 per cm, and no gap is given where it ends well below the cells' lowest transitions. The index is at 633 nm, from ε∞ in a finite field, with that spectrum's dispersion.", "check_against_measurements": {"summary": "Against measurements on dense films and bulk glasses of oxides and oxynitrides, this method's mean error, and its root-mean-square error in a change, were: density 1% low and 5% (45 cases); Young's modulus 18% low and 21% (29 cases); index 1% high and 3% (34 cases); dielectric constant κ 3% low and 37% (76 cases); Tauc gap 13% low and 23% (31 cases, and 1 with no value). Over amorphous materials of all sorts, they were 1% high and 2% for 50 bond lengths, and 1% high and 13% for 53 coordination numbers. No formation energy or thermal conductivity was compared.", "properties": {"density": {"bar": "met", "least_change_taken_as_resolved": "12%"}, "Young's modulus": {"bar": "missed, with an error in a change of 21% (23% among films), against a bar of 11% and 64% for predicting no change", "least_change_taken_as_resolved": "26%"}, "refractive index": {"bar": "missed, with an error in a change of 4.1% among films, against a bar of 3.5% and 19% for predicting no change", "least_change_taken_as_resolved": "7%"}, "dielectric constant κ": {"bar": "missed, with an error in a change of 37% (45% among films), against a bar of 15% and 90% for predicting no change", "least_change_taken_as_resolved": "45%"}, "Tauc gap": {"bar": "missed, with an error in a change of 23%, against a bar of 9% and 39% for predicting no change", "least_change_taken_as_resolved": "26%"}, "mean bond length": {"bar": "missed, with an error in a change of 2.7% among films, against a bar of 2% and 22% for predicting no change", "least_change_taken_as_resolved": "4%"}, "mean coordination number": {"bar": "missed, with an error in a change of 13% (15% among films), against a bar of 10% and 69% for predicting no change", "least_change_taken_as_resolved": "17%"}}}, "atoms_in_the_cell": {"Al": 28, "Mg": 8, "O": 58, "Ti": 4}, "density_g_per_cm3": 3.165, "youngs_modulus_gpa": 138.25, "mean_coordination": 4.725, "mean_bond_length_angstrom": 1.87, "formation_energy_ev_per_atom": -3.199, "static_dielectric_constant": 10.303, "refractive_index": 1.741, "tauc_gap_ev": 4.416, "bulk_modulus_gpa": 101.517, "shear_modulus_gpa": 54.3, "electronic_dielectric_constant": 2.964, "hse06_gap_between_levels_at_gamma_ev": 4.864, "failures": [], "structure_from_the_learned_potential": {"cubic_cell_side_angstrom": 10.282, "positions_angstrom": {"Al": [[4.343, 0.832, 7.256], [6.964, 2.59, 6.216], [0.314, 8.976, 6.026], [5.407, 7.09, 0.402], [6.717, 4.425, 1.023], [9.682, 3.657, 4.616], [9.857, 5.342, 1.139], [6.891, 2.606, 3.474], [7.508, 9.673, 6.78], [1.473, 4.068, 6.543], [10.218, 9.057, 1.267], [0.568, 0.932, 3.3], [2.232, 6.903, 0.618], [4.185, 3.341, 7.781], [2.676, 8.618, 8.035], [2.999, 10.128, 4.707], [9.609, 1.252, 6.067], [4.044, 2.791, 4.964], [6.539, 5.326, 8.102], [0.87, 6.205, 4.119], [6.067, 0.045, 1.854], [5.86, 8.261, 4.358], [7.693, 9.283, 9.935], [0.341, 10.103, 8.855], [3.71, 5.986, 8.062], [5.589, 8.11, 7.549], [3.421, 7.518, 5.16], [3.608, 4.009, 0.463]], "Mg": [[1.682, 3.923, 2.849], [8.835, 1.814, 1.05], [6.073, 5.329, 5.49], [4.167, 1.977, 2.136], [9.161, 4.049, 7.761], [3.187, 9.148, 2.136], [3.36, 0.698, 9.925], [4.065, 6.116, 2.746]], "O": [[6.332, 8.831, 2.752], [7.92, 1.087, 6.689], [8.17, 2.509, 4.704], [3.09, 3.401, 6.316], [5.308, 6.776, 8.929], [10.243, 0.195, 4.778], [9.493, 5.978, 7.469], [7.082, 4.64, 9.59], [10.157, 2.932, 6.27], [7.408, 4.058, 7.035], [2.778, 5.26, 1.372], [0.053, 7.391, 5.069], [0.547, 6.23, 10.207], [8.722, 5.151, 4.915], [6.933, 9.169, 8.361], [8.194, 5.654, 1.508], [4.089, 8.9, 4.094], [9.119, 8.073, 2.175], [6.875, 6.682, 6.892], [7.416, 7.224, 4.256], [2.531, 2.54, 0.637], [2.687, 7.105, 9.139], [4.994, 4.893, 7.211], [5.801, 3.362, 4.815], [7.593, 3.15, 1.986], [0.869, 8.14, 7.702], [3.869, 1.068, 5.544], [2.006, 9.805, 9.246], [10.064, 3.629, 0.648], [0.181, 0.204, 7.183], [1.507, 8.34, 1.41], [1.006, 4.614, 4.905], [3.567, 4.448, 9.079], [0.799, 3.923, 8.35], [5.841, 1.285, 3.091], [6.925, 7.96, 0.494], [3.385, 3.192, 3.439], [3.924, 7.427, 6.901], [9.481, 9.173, 9.881], [10.076, 0.428, 1.836], [8.806, 8.669, 6.322], [6.046, 9.094, 5.962], [4.955, 6.641, 4.542], [0.415, 5.475, 2.623], [3.911, 7.571, 1.19], [5.116, 3.409, 1.035], [2.506, 6.707, 3.925], [7.347, 0.402, 0.673], [10.212, 1.451, 9.545], [2.267, 0.396, 3.235], [4.299, 9.541, 8.031], [2.07, 5.683, 7.143], [5.519, 2.155, 7.186], [4.395, 0.196, 1.197], [2.206, 9.008, 5.816], [5.778, 5.887, 1.675], [0.258, 2.647, 3.394], [3.42, 1.83, 8.396]], "Ti": [[8.592, 6.78, 5.731], [7.601, 7.266, 2.28], [0.758, 6.405, 8.295], [0.97, 2.859, 9.833]]}}, "structure_relaxed_by_dft": {"cubic_cell_side_angstrom": 10.278, "positions_angstrom": {"Al": [[4.353, 0.827, 7.248], [6.964, 2.593, 6.207], [0.317, 8.984, 6.02], [5.407, 7.082, 0.41], [6.734, 4.415, 1.006], [9.668, 3.665, 4.619], [9.853, 5.346, 1.144], [6.887, 2.61, 3.47], [7.502, 9.673, 6.778], [1.453, 4.062, 6.55], [10.224, 9.052, 1.265], [0.572, 0.937, 3.295], [2.236, 6.899, 0.626], [4.173, 3.337, 7.773], [2.67, 8.618, 8.043], [2.999, 10.124, 4.697], [9.605, 1.261, 6.063], [4.034, 2.792, 4.961], [6.532, 5.326, 8.098], [0.866, 6.203, 4.122], [6.065, 0.04, 1.85], [5.857, 8.258, 4.356], [7.696, 9.266, 9.929], [0.329, 10.117, 8.855], [3.7, 5.982, 8.059], [5.586, 8.1, 7.546], [3.421, 7.512, 5.162], [3.607, 4.002, 0.456]], "Mg": [[1.684, 3.932, 2.864], [8.826, 1.8, 1.044], [6.084, 5.32, 5.492], [4.17, 1.977, 2.126], [9.116, 4.054, 7.831], [3.189, 9.142, 2.134], [3.367, 0.69, 9.912], [4.071, 6.092, 2.755]], "O": [[6.326, 8.822, 2.744], [7.917, 1.091, 6.681], [8.164, 2.519, 4.7], [3.075, 3.396, 6.312], [5.307, 6.755, 8.932], [10.24, 0.199, 4.775], [9.491, 5.972, 7.457], [7.155, 4.624, 9.561], [10.144, 2.942, 6.28], [7.401, 4.08, 7.001], [2.776, 5.254, 1.365], [0.05, 7.4, 5.062], [0.539, 6.236, 10.206], [8.723, 5.17, 4.884], [6.928, 9.163, 8.357], [8.188, 5.646, 1.515], [4.087, 8.892, 4.088], [9.124, 8.07, 2.174], [6.862, 6.69, 6.895], [7.419, 7.24, 4.255], [2.527, 2.531, 0.632], [2.685, 7.107, 9.143], [4.984, 4.89, 7.209], [5.791, 3.357, 4.808], [7.594, 3.141, 1.978], [0.872, 8.136, 7.687], [3.872, 1.068, 5.535], [1.993, 9.814, 9.246], [10.057, 3.634, 0.65], [0.176, 0.212, 7.183], [1.513, 8.332, 1.421], [0.998, 4.618, 4.913], [3.55, 4.443, 9.07], [0.788, 3.918, 8.361], [5.843, 1.284, 3.082], [6.934, 7.938, 0.49], [3.389, 3.199, 3.427], [3.915, 7.425, 6.903], [9.483, 9.159, 9.876], [10.078, 0.426, 1.833], [8.804, 8.666, 6.326], [6.043, 9.09, 5.96], [4.965, 6.637, 4.546], [0.421, 5.476, 2.622], [3.915, 7.562, 1.2], [5.125, 3.403, 1.007], [2.511, 6.684, 3.932], [7.349, 0.386, 0.674], [10.155, 1.462, 9.542], [2.271, 0.402, 3.223], [4.3, 9.533, 8.038], [2.059, 5.677, 7.154], [5.519, 2.16, 7.175], [4.394, 0.192, 1.194], [2.203, 9.006, 5.803], [5.776, 5.865, 1.665], [0.262, 2.652, 3.399], [3.426, 1.821, 8.387]], "Ti": [[8.593, 6.786, 5.733], [7.604, 7.263, 2.29], [0.752, 6.411, 8.295], [0.958, 2.851, 9.835]]}}, "run_times": ["melt and quench on the learned potential PET-MAD-S 1.6 (with VASP's single points, to correct its pressure), 6 runs (98 atoms): 6,081 to 10,310 s each on 4 vCPUs (AMD EPYC).", "r²SCAN+rVV10 relaxation in VASP, 6 runs (98 atoms): 272 to 665 s each on 16 vCPUs (AMD EPYC).", "r²SCAN response to a field in VASP, 4 runs (98 atoms): 519 to 1,132 s each on 16 vCPUs (AMD EPYC, Intel Xeon).", "r²SCAN+rVV10 force constants in VASP, 4 runs (98 atoms): 461 to 886 s each on 16 vCPUs (AMD EPYC, Intel Xeon).", "r²SCAN+rVV10 elastic constants in VASP, 6 runs (98 atoms): 600 to 907 s each on 16 vCPUs (AMD EPYC, Intel Xeon).", "HSE06 levels in VASP, 4 runs (98 atoms): 106 to 138 s each on 16 vCPUs (AMD EPYC, Intel Xeon).", "r²SCAN optical spectrum in VASP, 4 runs (98 atoms): 257 to 513 s each on 16 vCPUs (AMD EPYC, Intel Xeon)."]}